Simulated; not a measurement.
{"material": "KSbO₃/SrZr₀.₂₅Ti₀.₇₅O₃ on KSbO₃(001)", "family": "junctions of perovskite oxides", "design": {"substrate": "KSbO3", "face": "001", "first": "KSbO3", "second": "SrZr0.25Ti0.75O3"}, "method": "PAW at 520 eV. Each layer is relaxed in r²SCAN as a strained bulk crystal. Its band edges are those of a dielectric-dependent hybrid, which is PBE0 with its share of exact exchange set once to the inverse of the layer's electronic permittivity in r²SCAN. r²SCAN adds the shifts from a finer k-mesh and from spin–orbit coupling. The potentials at the atoms of an r²SCAN superlattice line up the two layers, whose middles are held while the interfaces relax, and the barriers are the mean of its two interfaces'.", "check_against_measurements": {"summary": "The barrier for holes was compared with five measured junctions (Schafranek et al., 2011; Treske et al., 2015; Baniecki et al., 2017; Kim et al., 2019; Hoffmann et al., 2026), which are too few for a verdict. Two of the five are photoemission values that their authors think 0.3 and 0.4 eV too small, and two more junctions were left out since laboratories disagree. Its mean error was 0.58 eV in a value, more than the measured values' mean size of 0.34 eV, and 0.43 eV in a change between two junctions, which beats predicting no change (0.73 eV) only through one of the five. Two barriers calculated as 1.1 eV were measured as 0.16 and 0.30 eV, and one calculated as −0.54 eV as 0.15 eV. HSE06, which hadn't been chosen beforehand, did better on the same five, with 0.37 eV in a value and 0.16 eV in a change. The barrier for electrons did worse than predicting no change, with a mean error of 1.2 eV on six junctions, whose values were derived from valence offsets and gaps, or from tunnelling fits that their authors call underestimates (Kim et al., 2017 and 2019; Cho et al., 2021). Alloys and the gaps are unchecked.", "properties": {"barrier for holes": {"bar": "missed, with too few cases, an error in a change of 0.43 eV, against a bar of 0.35 and 0.73 for predicting no change, and an error in a value of 0.58 eV, against a bar of 0.17", "least_change_taken_as_resolved": "0.75 eV"}}, "failed": {"barrier for electrons": "an error in a change of 0.83 eV, against a bar of 0.13 and 0.27 for predicting no change"}}, "no_result": "A layer has next to no gap in r²SCAN, so it has no permittivity to set the hybrid by.", "run_times": ["r²SCAN relaxation of a strained layer in the DFT code, 4 runs (20 atoms): 31 to 85 s each on 16 vCPUs (AMD EPYC, Intel Xeon).", "r²SCAN bands and permittivity of a strained layer in the DFT code, with no result: 6 s on 16 vCPUs (AMD EPYC).", "r²SCAN bands and permittivity of a strained layer in the DFT code (20 atoms): 147 s on 16 vCPUs (Intel Xeon).", "r²SCAN relaxation of the superlattice (120 atoms): 564 s on 16 vCPUs (Intel Xeon)."]}